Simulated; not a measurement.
{"title": "The residual resistivity of CuAl2 (θ phase) with Ru on sites of Cu, 11.9 for each 100 of all its sites, which is 36% of its Cu sites", "composition, at.%": {"Cu": 21.4, "Al": 66.7, "Ru": 11.9}, "the perfect crystal": "CuAl2 (θ phase), I4/mcm (140)", "series": ["The residual resistivity of CuAl2 (θ phase) with Ru on sites of Cu", "The residual resistivity of CuAl2 (θ phase) with defects, about 12 for each 100 of all the crystal's sites", "The residual resistivity of aluminides with Ru on sites of the other element, about 12 for each 100 of all the crystal's sites"], "method": "The Kubo–Greenwood formula, summed by our own script on the levels and velocities of plane-wave PAW DFT in VASP 6.6.1, in r²SCAN, PBEsol and LDA, all on structures that PBEsol relaxed at 400 eV on 2×2×2 k-points. Each method has one self-consistent run on each cell, on 8 other inequivalent k-points, at 400 eV, with a Gaussian smearing of 0.1 eV and the PBE PAW datasets Al, Cu and Ru. The runs have no spin, and no moments were tried. A periodic cell conducts perfectly by itself, so each one's conductivity, as a mean over directions, was summed with an added scattering rate η of 0.1 to 0.5 eV (a Lorentzian's half width), and fitted to 1/(ρ + aη) + cη. The result is the cells' mean ρ, and the extrapolation is our own. The atoms are at rest, so it leaves out phonons, as well as grain boundaries, surfaces, spin–orbit coupling and localisation beyond the cell.", "structures found by": "Three supercells of different shapes each had 70 Cu and 140 Al sites. In each, 25 random Cu atoms were replaced by Ru. Each cell was shaken and relaxed on the learned potential PET-MAD, and PBEsol then relaxed its atoms and its cell. The disorder is frozen in, and wasn't annealed. We didn't calculate whether the crystal would hold so much, or would hold it in this form, so a real film may instead have other defects, clusters or a second phase.", "our tests": "We compared about 680 of our results with about 3 defects for each 100 sites, in PBEsol, with the dilute limit by another method and program, which they needn't match exactly. In hosts with ample carriers, about 530 defects with no spin gave a median of 0.99 times that limit, with four fifths between 0.78 and 1.22 times, and all between 0.3 and 2.5. Another 70 weak scatterers, whose limit is under 5 µΩ·cm, gave 0.8 to 2.3 times, and 34 that were run with spin 0.2 to 1.9. In semimetals and other hosts with few carriers, 46 gave 0.1 to 3.3 times. That leaves out the cases that we call unresolved and ten whose guests lay in another place, and no larger amount was compared. The functionals share these errors, so their spread is no bound on them.", "lab check": "This method narrowly passed its lab check on crystals. r²SCAN (or PBEsol, for three with moments) was off by a factor of 1.32 on average, where our limit for passing is 1.35, against the measured residual resistivities of 21 crystals with 2 to 26% of vacancies or solutes. It gave 0.6 to 1.3 times the measured value, but 3.5 times for one nitride whose perfect crystal is unstable. It put in the right order all ten pairs that differ only in amount, and whose measured values differ by over 20%. None had interstitials or exchanged atoms, and none was of NiAl, TiN, Ru, Mo, Rh or Ir.", "results": {"r²SCAN": {"the residual resistivity, in µΩ·cm": 58.2, "the same from each cell alone, µΩ·cm": [53.0, 59.2, 62.3], "the same from η of 0.2 to 0.6 eV, µΩ·cm": 58.9, "the same for the perfect crystal, which should give zero, µΩ·cm": 0.8, "states at the Fermi level, per eV and atom": 0.39, "the perfect crystal's states there": 0.29}, "PBEsol": {"the residual resistivity, in µΩ·cm": 55.3, "the same from each cell alone, µΩ·cm": [50.4, 56.2, 59.2], "the same from η of 0.2 to 0.6 eV, µΩ·cm": 56.1, "the same for the perfect crystal, which should give zero, µΩ·cm": 0.7, "states at the Fermi level, per eV and atom": 0.43, "the perfect crystal's states there": 0.31}, "LDA": {"the residual resistivity, in µΩ·cm": 54.6, "the same from each cell alone, µΩ·cm": [49.9, 55.5, 58.5], "the same from η of 0.2 to 0.6 eV, µΩ·cm": 55.5, "the same for the perfect crystal, which should give zero, µΩ·cm": 0.7, "states at the Fermi level, per eV and atom": 0.43, "the perfect crystal's states there": 0.31}}, "the methods' range, as % of their mean": 6, "the resistivity over the number of defects for each 100 of all the sites, µΩ·cm": {"r²SCAN": 4.9, "PBEsol": 4.6, "LDA": 4.6}, "each element's rough share of the states at the Fermi level within the atoms' spheres, in r²SCAN, %": {"Cu": 23, "Al": 30, "Ru": 47}, "the relaxed cells, in PBEsol": {"density, g/cm³": 4.85, "the perfect crystal's density, g/cm³": 4.49, "swelling over the perfect crystal with as many sites, % by volume (unsure by 0.5 points or more)": 3.1, "the largest principal strain of any cell against the perfect crystal, at equal volumes, % (unsure by up to 2 points)": 2.5, "rms move of the atoms from their sites, Å": 0.12, "shortest and typical distance from an atom of the first element to the nearest of the second, Å": {"Ru–Ru": [2.47, 3.74], "Ru–Cu": [2.44, 2.53], "Ru–Al": [2.46, 2.5], "Cu–Cu": [2.29, 2.39], "Cu–Al": [2.47, 2.52], "Al–Al": [2.68, 2.79]}}, "the first cell": {"vectors, Å": [[-11.986, -5.973, 5.028], [-5.983, 11.957, -4.988], [-2.967, -8.971, -12.506]], "atoms, Å": [["Al", -16.95, -1.89, -9.96], ["Al", -15.92, -6.92, -7.65], ["Al", -15.93, -4.97, -9.98], ["Al", -17.0, -3.88, -7.65], ["Al", -13.97, 0.99, -12.47], ["Al", -12.9, -3.92, -10.1], ["Al", -12.92, -1.95, -12.44], ["Al", -13.96, -0.9, -10.02], ["Al", -4.93, -7.98, -9.93], ["Al", -9.94, -0.93, -12.52], ["Al", -9.89, 1.06, -14.92], ["Al", -10.97, 2.02, -12.42], ["Al", -13.97, -5.02, -7.64], ["Al", -12.99, -10.03, -5.06], ["Al", -12.9, -7.97, -7.66], ["Al", -13.81, -7.0, -5.13], ["Al", -11.01, -1.95, -10.02], ["Al", -9.94, -6.9, -7.59], ["Al", -9.93, -4.96, -10.11], ["Al", -11.06, -3.94, -7.66], ["Al", -8.0, 1.0, -12.52], ["Al", -6.88, -3.94, -10.01], ["Al", -6.93, -2.05, -12.62], ["Al", -7.93, -0.88, -10.08], ["Al", -7.92, -4.96, -7.65], ["Al", -12.97, 2.05, -9.98], ["Al", -6.93, -7.98, -7.54], ["Al", -7.95, -7.0, -4.96], ["Al", -4.98, -1.95, -10.2], ["Al", -3.99, -6.92, -7.4], ["Al", -3.98, -4.97, -10.08], ["Al", -4.97, -3.99, -7.57], ["Al", -10.92, -7.83, -5.02], ["Al", -15.97, -0.89, -7.43], ["Al", -16.01, 1.05, -9.97], ["Al", -16.92, 1.99, -7.38], ["Al", -13.97, 1.03, -7.45], ["Al", -13.04, -4.1, -5.09], ["Al", -12.95, -1.95, -7.56], ["Al", -13.88, -1.05, -5.01], ["Al", -10.93, 4.02, -9.93], ["Al", -9.92, -0.9, -7.59], ["Al", -9.96, 0.98, -9.99], ["Al", -10.99, 2.09, -7.45], ["Al", -1.97, -4.95, -7.48], ["Al", -6.91, 2.03, -10.04], ["Al", -18.87, -1.9, -7.31], ["Al", -7.97, 5.03, -9.88], ["Al", -10.86, -1.89, -5.09], ["Al", -10.02, -7.03, -2.4], ["Al", -10.11, -4.91, -5.1], ["Al", -10.84, -4.05, -2.44], ["Al", -7.9, 0.93, -7.57], ["Al", -7.11, -4.08, -5.09], ["Al", -6.89, -1.97, -7.65], ["Al", -7.92, -1.05, -5.12], ["Al", -16.94, -1.93, -4.94], ["Al", -4.02, -1.05, -7.61], ["Al", -15.95, -4.94, -5.11], ["Al", -4.96, 1.98, -7.58], ["Al", -4.92, -2.0, -4.99], ["Al", -9.91, 4.99, -7.47], ["Al", -3.98, -4.91, -5.01], ["Al", -4.95, -3.99, -2.42], ["Al", -13.8, -4.81, -2.49], ["Al", -7.07, 8.01, -9.93], ["Al", -13.09, -7.85, -2.51], ["Al", -1.99, -1.13, -4.95], ["Al", -16.9, 3.94, -4.83], ["Al", -15.95, -1.07, -2.39], ["Al", -15.97, 1.0, -4.81], ["Al", -16.97, 2.03, -2.28], ["Al", -7.98, -4.92, -2.48], ["Al", -12.99, 1.92, -4.82], ["Al", -12.99, 3.98, -7.47], ["Al", -14.01, 4.92, -4.8], ["Al", -13.95, 0.93, -2.4], ["Al", -13.05, -4.0, 0.14], ["Al", -13.03, -1.96, -2.47], ["Al", -14.04, -1.02, 0.13], ["Al", -11.03, 3.92, -5.04], ["Al", -9.98, -1.12, -2.46], ["Al", -9.98, 0.98, -4.99], ["Al", -10.97, 1.88, -2.45], ["Al", -8.05, 6.97, -7.33], ["Al", -6.97, 1.91, -5.03], ["Al", -6.97, 3.92, -7.38], ["Al", -8.0, 4.96, -4.99], ["Al", -11.0, -2.12, 0.04], ["Al", -15.96, 4.97, -2.35], ["Al", -9.91, -5.02, 0.03], ["Al", -11.01, -4.04, 2.55], ["Al", -7.95, 1.0, -2.49], ["Al", -6.93, -4.02, 0.03], ["Al", -7.09, -2.01, -2.51], ["Al", -8.0, -1.01, 0.06], ["Al", -5.0, 3.9, -4.92], ["Al", -4.06, -1.08, -2.45], ["Al", -4.01, 0.99, -4.92], ["Al", -5.02, 1.94, -2.49], ["Al", -2.05, 0.96, -2.4], ["Al", -6.94, 7.98, -4.91], ["Al", -1.03, -2.03, -2.38], ["Al", -1.98, -0.9, 0.1], ["Al", -13.94, 6.88, -2.48], ["Al", -12.93, 1.98, 0.11], ["Al", -12.93, 3.92, -2.41], ["Al", -16.96, -3.96, -12.41], ["Al", -5.03, -2.01, 0.14], ["Al", -10.0, 4.96, -2.5], ["Al", -9.96, 6.87, -4.91], ["Al", -11.02, 7.9, -2.51], ["Al", -14.0, -5.04, -12.51], ["Al", -12.96, -9.94, -10.0], ["Al", -9.96, 0.93, 0.02], ["Al", -14.02, -6.92, -10.1], ["Al", -8.01, 6.91, -2.44], ["Al", -6.95, 1.99, 0.01], ["Al", -6.96, 3.96, -2.43], ["Al", -11.02, -3.92, -12.57], ["Al", -17.06, 4.01, 0.15], ["Al", -3.99, 4.99, -2.44], ["Al", -15.94, 0.96, 0.12], ["Al", -8.06, -0.99, -14.98], ["Al", -11.01, -8.05, -10.06], ["Al", -15.96, -0.98, -12.49], ["Al", -9.85, -11.0, -9.98], ["Al", -10.97, -9.97, -7.53], ["Al", -8.05, -4.99, -12.48], ["Al", -6.93, -9.86, -9.99], ["Al", -4.02, 0.95, 0.08], ["Al", -8.02, -6.91, -9.98], ["Al", -16.99, -8.04, -9.99], ["Al", -3.9, -6.98, -12.47], ["Al", -12.97, -2.07, 2.57], ["Al", -4.97, -3.96, -12.51], ["Al", -13.96, -10.97, -7.57], ["Al", -18.89, -3.88, -9.94], ["Al", -18.95, -2.03, -12.46], ["Al", -19.92, -0.91, -9.93], ["Cu", -17.97, -5.94, -8.8], ["Cu", -5.94, 0.03, -11.47], ["Cu", -14.96, -2.99, -11.22], ["Cu", -14.91, -2.93, -8.79], ["Cu", -11.98, 0.04, -13.81], ["Cu", -14.96, -8.91, -6.33], ["Cu", -14.95, -8.94, -3.92], ["Cu", -11.97, -5.96, -8.97], ["Cu", -8.91, -2.93, -11.2], ["Cu", -8.99, -2.95, -8.84], ["Cu", -5.92, -5.98, -8.78], ["Cu", -6.01, -5.97, -6.24], ["Cu", -14.98, -2.96, -6.38], ["Cu", -11.96, 0.08, -8.68], ["Cu", -11.97, 0.03, -6.3], ["Cu", -8.93, 3.01, -11.17], ["Cu", -8.95, 2.99, -8.72], ["Cu", -11.99, -6.01, -1.09], ["Cu", -8.98, -2.96, -6.48], ["Cu", -5.97, -5.95, -3.73], ["Cu", -11.97, 5.94, -6.31], ["Cu", -6.02, 5.97, -8.52], ["Cu", -5.95, 5.95, -6.15], ["Cu", -14.92, 2.98, -6.1], ["Cu", -14.97, -3.04, -1.19], ["Cu", -12.02, -0.07, -1.13], ["Cu", -8.98, 2.94, -6.22], ["Cu", -8.94, 2.97, -3.74], ["Cu", -11.98, -6.0, 1.24], ["Cu", -8.99, -3.02, 1.36], ["Cu", -5.99, -0.04, -1.22], ["Cu", -9.02, 8.97, -6.01], ["Cu", -8.94, 8.96, -3.65], ["Cu", -14.92, 2.97, -1.04], ["Cu", -17.97, -5.98, -11.18], ["Cu", -11.96, 5.97, -1.13], ["Cu", -11.98, -0.04, 1.27], ["Cu", -14.95, -8.97, -8.79], ["Cu", -9.02, 2.94, -1.27], ["Cu", -11.95, -5.95, -11.34], ["Cu", -6.01, 5.95, -3.77], ["Cu", -11.92, -11.98, -8.85], ["Cu", -3.04, 2.94, -1.11], ["Cu", -5.99, -5.96, -11.25], ["Cu", -8.92, 3.07, -13.55], ["Ru", -11.95, 0.04, -11.24], ["Ru", -11.95, -5.95, -6.44], ["Ru", -8.98, -8.91, -6.23], ["Ru", -14.98, 3.01, -8.62], ["Ru", -17.96, 0.07, -8.66], ["Ru", -17.95, 0.1, -6.0], ["Ru", -14.95, -2.99, -3.78], ["Ru", -11.95, -5.96, -3.65], ["Ru", -9.0, -3.03, -3.91], ["Ru", -5.9, 0.02, -8.95], ["Ru", -5.89, -0.02, -6.3], ["Ru", -3.02, -2.96, -6.39], ["Ru", -2.99, -3.01, -3.61], ["Ru", -14.98, 2.92, -3.56], ["Ru", -3.02, 2.97, -3.66], ["Ru", -11.91, -0.08, -3.71], ["Ru", -12.01, -6.0, 3.75], ["Ru", -8.94, -3.01, -1.13], ["Ru", -6.03, -0.08, -3.69], ["Ru", -11.97, 5.9, -3.74], ["Ru", -8.98, -3.0, -13.73], ["Ru", -11.98, -11.94, -6.36], ["Ru", -8.99, -8.96, -11.27], ["Ru", -8.96, -8.95, -8.74], ["Ru", -8.92, 3.05, -16.08]]}, "run_times": ["relaxations with the learned potential PET-MAD, and not DFT, 4 runs (210 atoms): 43 to 163 s each on 4 vCPUs (AMD EPYC).", "PBEsol relaxation, in VASP, 9 runs (210 atoms): 405 to 9,681 s each on 32 vCPUs (AMD EPYC, Intel Xeon).", "r²SCAN single point with optical matrix elements, in VASP, 6 runs (210 atoms): 1,344 to 3,266 s each on 32 vCPUs (AMD EPYC, Intel Xeon).", "PBEsol single point with optical matrix elements, in VASP, 6 runs (210 atoms): 1,219 to 2,588 s each on 32 vCPUs (AMD EPYC, Intel Xeon).", "LDA single point with optical matrix elements, in VASP, 6 runs (210 atoms): 1,351 to 4,689 s each on 32 vCPUs (AMD EPYC)."]}